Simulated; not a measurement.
{"formula": "LaTa2Ni9", "space_group": "R-3m", "property": "relaxed structure and formation energy", "method": {"name": "r²SCAN", "program": "dft", "known_error": "On alloys and other crystals with few anions or none in our tests, it missed measured formation enthalpies by 0.05 eV per atom and volumes by 1.5% on average. Its competing phases and elements may have used any of our builds. Put on one zero, their energies agreed within 0.13 meV per atom in nine of ten, but about one magnetic run in fifty ended in another state."}, "notes": ["A learned potential took the relaxation's first steps, and DFT finished it. No distortion of lower symmetry was looked for, except any that an order of spins or orbitals brings, so the crystal may be unstable against one.", "The values with spin–orbit coupling rest on a further run, with no atom moved. All the others leave it out.", "The hull is built from a list of measured and predicted phases of these elements, in the same method. Most of those were relaxed by a learned potential and then loosely by DFT, which in a few left the potential's cell as it was.", "In our tests the cohesive energies of 22 transition metals missed by 0.4 eV per atom on average, and a compound carries its elements' errors in proportion.", "The states at the Fermi level are averaged over about 0.1 eV.", "A label such as Ni1 counts that element's sites, in the structure's order.", "Our list of phases has no other structure of this formula, so none was compared."], "values": {"formation_energy_eV_per_atom": -0.211, "energy_above_hull_meV_per_atom": 104, "cohesive_energy_eV_per_atom": 5.35, "band_gap_eV": 0.0, "states_at_fermi_level_per_eV_per_atom": 0.68, "unenhanced_sommerfeld_coefficient_mJ_per_K2_per_mol_of_atoms": 1.6, "density_g_per_cm3": 10.84, "volume_Å3_per_atom": 13.13, "magnetic_order": "none", "formation_energy_with_spin_orbit_eV_per_atom": -0.214, "band_gap_with_spin_orbit_eV": 0.0, "states_at_fermi_level_with_spin_orbit_per_eV_per_atom": 0.67, "dimensions_of_bonding": 3, "is_polar": false, "nearest_neighbours_Å": {"Ni–Ni": 2.32, "Ta–Ni": 2.74, "La–Ni": 2.78}, "neighbours": {"La": "18 Ni (6 at 2.78 and 12 at 3.18 Å) and 2 Ta at 3.38 Å", "Ta": "12 Ni (9 at 2.74 and 3 at 2.83 Å), 3 Ta at 2.98 Å and 1 La at 3.38 Å", "Ni1": "6 Ni at 2.32 Å and 6 Ta at 2.83 Å [icosahedron]", "Ni2": "9 Ni (3 at 2.49, 3 at 2.51 and 3 at 2.78 Å) and 3 La at 2.78 Å", "Ni3": "7 Ni at 2.32 to 2.51 Å, 3 Ta at 2.74 Å and 2 La at 3.18 Å [icosahedron]"}, "lowest_mixture_of_other_formulas": [{"formula": "TaNi3", "space_group": "I4/mmm", "share_of_atoms": 0.667, "formation_energy_eV_per_atom": -0.341, "structure_is_from": "the Materials Project"}, {"formula": "La2Ni7", "space_group": "P6_3/mmc", "share_of_atoms": 0.221, "formation_energy_eV_per_atom": -0.257, "structure_is_from": "the Materials Project"}, {"formula": "La7Ni16", "space_group": "I-42m", "share_of_atoms": 0.113, "formation_energy_eV_per_atom": -0.278, "structure_is_from": "the Materials Project"}], "energy_above_that_mixture_meV_per_atom": 104}, "structure": {"cell": {"a": 4.817, "c": 23.521}, "sites": [["La", "3a", 0, 0, 0], ["Ta", "6c", 0, 0, 0.1439], ["Ni", "3b", 0, 0, 0.5], ["Ni", "6c", 0, 0, 0.3334], ["Ni", "18h", 0.1638, 0.8362, 0.2449]], "relaxed_in": "r²SCAN", "before_relaxation": {"source": "a guess, made by putting other elements into a known structure and scaling its cell", "space_group": "R-3m", "cell": {"a": 4.884, "c": 23.487}, "sites": [["La", "3a", 0, 0, 0], ["Ta", "6c", 0, 0, 0.1441], ["Ni", "3b", 0, 0, 0.5], ["Ni", "6c", 0, 0, 0.3335], ["Ni", "18h", 0.1645, 0.8355, 0.2467]]}}, "notes_on_the_results": {"notes": ["The formation energy is relative to double hcp La, bcc Ta and ferromagnetic fcc Ni.", "No lower state came from starting with parallel or opposed spins."]}, "run_times": {"relaxation_and_ground_state": ["The learned potential PET-OMat, first guess at the structure, which DFT may not use (12 atoms): 12 s on 4 vCPUs (AMD EPYC).", "r²SCAN single point, 8 runs (12 atoms): from 14 s to 60 s (both of those: 242 k-points, spin-polarised, light settings) on 4 vCPUs, summing to 3.1 min.", "r²SCAN single point, 3 runs (spin-polarised, light settings): from 10 s (12 atoms, 242 k-points) to 35 s (24 atoms, 121 k-points) on 16 vCPUs, summing to 78 s.", "r²SCAN relaxation (12 atoms, 256 k-points, 5 steps): 17 s on 16 vCPUs (Intel Xeon).", "r²SCAN single point with band energies (12 atoms, 256 k-points, bands at 154 k-points): 15 s on 16 vCPUs (Intel Xeon).", "r²SCAN single point with density of states (12 atoms, 108 k-points, 864-point k-mesh for the density of states): 16 s on 4 vCPUs (AMD EPYC).", "r²SCAN+SOC single point with density of states (12 atoms, 108 k-points, 864-point k-mesh for the density of states): 51 s on 16 vCPUs (Intel Xeon).", "Together these used 57 vCPU-minutes."]}}